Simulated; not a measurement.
{"formula": "PdSe2", "space_group": "Pbca", "property": "the gap in a hybrid whose exact exchange follows the crystal's screening at every distance", "method": {"name": "a range-separated dielectric-dependent hybrid, starting from the crystal as relaxed in r²SCAN", "program": "dft", "run_in": "DD-RSH-CAM with spin–orbit coupling", "in_general": "DD-RSH-CAM (Chen et al., 2018, Phys. Rev. Materials 2, 073803) has full exact exchange at short range, and at long range a share 1/ε∞, by r²SCAN. Elements beyond Ni bring spin–orbit coupling, except beside some lanthanides. Zero-point motion is omitted. On 37 semiconductors without O or Cu, at measured cells, its mean error was 0.16 eV, and plain HSE06's 0.22. Many oxides' gaps are 0.5 to 1 eV too wide. The DFT code gives the permittivity, the screening and the levels. Our own scripts fit the range, and find the band edges, taking levels between the k-mesh's points from a like hybrid of shorter range.", "caveats": ["Where a band edge is made of d levels whose shell isn't full, DD-RSH-CAM's gap can be far too wide: by 1 to 3 eV in the monoxides from MnO to NiO (Liu et al., 2020, J. Phys.: Condens. Matter 32, 015502). In our tests it is 0.7 eV too wide in TiO₂, whose shell is empty, and in LiCoO₂, whose cobalt has no moment, it is 6.5 eV where HSE06 gives 4.2."]}, "notes": ["The DFT code calculated the crystal as relaxed in r²SCAN, with no atom moved, and made its orbitals self-consistent in the dielectric-dependent hybrid DD-RSH-CAM. Here its share of exact exchange falls from 100% at short range to 7.7% at long range, and the rest is PBE's. The share is half way down when two electrons are 0.38 Å apart.", "Where a band edge is made of d levels whose shell isn't full, DD-RSH-CAM's gap can be far too wide: by 1 to 3 eV in the monoxides from MnO to NiO (Liu et al., 2020, J. Phys.: Condens. Matter 32, 015502). In our tests it is 0.7 eV too wide in TiO₂, whose shell is empty, and in LiCoO₂, whose cobalt has no moment, it is 6.5 eV where HSE06 gives 4.2."], "caution": "Some of these results are doubtful; see the notes after them.", "values": {"band_gap_by_DD-RSH-CAM_in_eV": 1.1, "excess_of_the_least_direct_gap_over_the_band_gap_by_DD-RSH-CAM_in_eV": 0.49, "electronic_permittivity_by_r²SCAN": 12.91, "inverse_range_of_the_screening_in_Å⁻¹": 1.25}, "structure": {"cell": {"a": 5.763, "b": 5.905, "c": 8.142}, "sites": [["Pd", "4a", 0, 0, 0], ["Se", "8c", 0.1113, 0.119, 0.4111]], "relaxed_in": "r²SCAN", "starting_structure": "a measured one from the Crystallography Open Database"}, "notes_on_the_results": {"notes": ["The share at long range is the inverse of the electronic permittivity, which by perturbation theory in r²SCAN is 12.9, the mean of the principal values 7.2, 15.8 and 15.8. One share is a rough description of screening that differs so much by direction.", "The inverse range, μ = 1.25 Å⁻¹, is fitted to the screening, as calculated at 1148 wavevectors in the random-phase approximation on r²SCAN's bands.", "Band gap in DD-RSH-CAM, with spin–orbit coupling: 1.10 eV, indirect, from Γ to a point near k = (0.35, 0.44, 0). The least direct gap is 1.59 eV, at a point near k = (0.29, 0, 0). Without the coupling the band gap is the same. The change that the coupling makes was found on a coarser k-mesh. Here k is in the reciprocal axes of the conventional cell."]}, "run_times": {"this_calculation": ["r²SCAN DFPT permittivity and Born charges with their ground state (12 atoms, 90 k-points, 800-point k-mesh for the field's response in a reduced basis): 3.4 min on 16 vCPUs (AMD EPYC).", "RPA@r²SCAN dielectric matrix at one q-point with its ground state (12 atoms, 2 k-points, 1,156 empty bands, 150 eV screening cutoff): 15 s on 16 vCPUs (AMD EPYC).", "DD-RSH-CAM single point, 2 runs (12 atoms): 50 s (3×3×3 k-mesh) and 95 s (64 k-points) on 16 vCPUs (AMD EPYC).", "DD-RSH-CAM's screened stand-in single point with band energies, 2 runs (12 atoms): 2.2 min (3×3×3 k-mesh, bands at 7 k-points) and 3.9 min (64 k-points, bands at 5 k-points) on 16 vCPUs (Intel Xeon).", "r²SCAN+SOC single point with band energies (12 atoms, 54 k-points, with a search for the band edges over many further k-points): 6.4 min on 16 vCPUs (AMD EPYC).", "DD-RSH-CAM+SOC single point (12 atoms, 3×3×3 k-mesh): 7.1 min on 16 vCPUs (AMD EPYC).", "DD-RSH-CAM's screened stand-in+SOC single point with band energies (12 atoms, 3×3×3 k-mesh, bands at 3 k-points): 4.2 min on 32 vCPUs (AMD EPYC).", "Together these used 9.1 vCPU-hours."]}}